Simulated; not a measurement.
{"formula": "Rb2HAsO4·2H2O", "space_group": "P2_1/c", "property": "refractive index and optical absorption", "method": {"name": "r²SCAN by independent particles, moved to HSE06's gap, without excitons, local fields, phonons or spin–orbit coupling", "program": "dft", "known_error": "In our tests on 54 crystals with direct gaps over 1.2 eV, it missed the refractive index measured below the gap by 3% on average, while Abbe numbers were about a quarter too high, and absorption near the edge was often only half the measured."}, "notes": ["The onsets share the error of HSE06's gap. In our tests on 19 crystals other than halides to which it gave over 6 eV, HSE06 missed the measured gap, mostly an edge of absorption, by 0.65 eV on average, and was usually too narrow.", "The remaining notes are on the crystal's structure and ground state.", "The gap in r²SCAN is typically 20 to 30% too narrow, by our tests."], "values": {"refractive_index_at_long_wavelengths": 1.54, "electronic_permittivity": 2.38, "refractive_index_at_589_nm": 1.55, "refractive_index_at_589_nm_by_polarisation": {"along c": 1.54, "along b": 1.55, "perpendicular to the bc plane": 1.57}, "birefringence_at_long_wavelengths": 0.026, "birefringence_at_589_nm": 0.026, "abbe_number": 64, "onset_of_direct_absorption_at_1_per_μm_eV": 6.6, "onset_above_band_gap_eV": 0.55, "onset_of_direct_absorption_at_10_per_μm_eV": 7.16, "direct_absorption_at_589_nm_per_μm": 0, "efficiency_of_an_ideal_solar_cell_0.5_μm_thick_by_direct_absorption_percent": 0.0}, "structure": {"cell": {"a": 7.668, "b": 13.742, "c": 7.974, "beta": 119.25}, "sites": [["Rb", "4e", 0.2411, 0.2356, 0.2519], ["Rb", "4e", 0.2461, 0.5801, 0.757], ["H", "4e", 0.1722, 0.0315, 0.8844], ["H", "4e", 0.1605, 0.0853, 0.4534], ["H", "4e", 0.2726, 0.734, 0.4981], ["H", "4e", 0.3494, 0.0832, 0.0624], ["H", "4e", 0.3374, 0.0335, 0.6272], ["As", "4e", 0.2418, 0.6408, 0.2412], ["O", "4e", 0.0679, 0.572, 0.2539], ["O", "4e", 0.1344, 0.7241, 0.0656], ["O", "4e", 0.2067, 0.0897, 0.967], ["O", "4e", 0.3018, 0.0943, 0.5517], ["O", "4e", 0.3701, 0.7045, 0.4585], ["O", "4e", 0.4219, 0.5786, 0.2264]], "relaxed_in": "r²SCAN", "starting_structure": "a measured one from the Crystallography Open Database"}, "ground_state": {"method": "r²SCAN", "program": "dft", "energy_above_hull_meV_per_atom": 0, "magnetic_order": "none"}, "notes_on_the_results": {"notes": ["Every transition is moved up by 1.15 eV, which makes the least direct gap 6.07 eV, as in HSE06. The band gap in HSE06 is 6.05 eV, and without phonons nothing is absorbed between the two.", "The transition across r²SCAN's least direct gap, at Γ, is weak: its Kane energy 2|p|²/m is 0.09 eV, as a mean over polarisations. That is summed over the 2 transitions within about 0.03 eV of the lowest. The first transition at that point whose mean Kane energy is 1 eV or more lies 0.78 eV higher.", "Direct absorption that is under 1 per μm, but can still matter in a thick piece, begins at the least direct gap of 6.07 eV.", "Some polarisation reaches 1 per μm at 6.40 eV, and at 6.74 eV all of them do, a spread of 0.35 eV. The first polarisation lies at 10° from c and the last nearly perpendicular to the bc plane, 75° apart.", "Up to 13 eV, the mean ε₂, smoothed by 0.1 eV, has peaks of 1.4 at 8.1 eV and 2.0 at 10.2 eV."]}, "run_times": {"this_property": ["HSE06 single point with band energies (56 atoms, 10 k-points, bands at 7 k-points): 42 s on 32 vCPUs (AMD EPYC).", "r²SCAN single point with independent-particle optics (56 atoms, 24 k-points, 12-point k-mesh for the optics, 308 bands, k·p interpolation between the k-points): 62 s on 16 vCPUs (AMD EPYC).", "r²SCAN single point with independent-particle optics (56 atoms, 24 k-points, 1 k-point for the optics, 102 empty bands): 34 s on 16 vCPUs (AMD EPYC).", "Together these used 48 vCPU-minutes."]}}